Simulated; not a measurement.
{"formula": "CaBi2MnO6", "space_group": "R3", "property": "surface energy and band edges", "of": {"face": "(0 1 -1 2)", "terminations": ["2 O, with Ca at 0.12 Å beneath it as cut", "O, with O at 0.36 Å and 2 Bi at 0.49 Å beneath it as cut"]}, "method": {"name": "r²SCAN+U (U = 1.7 eV on Mn) on a slab", "program": "dft"}, "notes": ["The cut breaks 6.1 Bi–O (2.44 to 2.52 Å), 3.0 Ca–O (2.21 Å) and 3.0 Mn–O (1.93 Å) bonds per nm², for the two new faces together.", "The slab's two sides differ, so its energy and stress are their means, and any pair of numbers is in the order of the terminations.", "With a U, the d or f electrons at a face may have several states, and no other was sought.", "The slab is bare and stoichiometric. A learned potential (PET-OMat) chose its cut.", "The values leave out spin–orbit coupling.", "The remaining notes are on the crystal's structure and ground state.", "In our tests on oxides, the gap in r²SCAN with a U missed measured ones by 0.5 eV on average, and was about as often too wide as too narrow.", "With spin–orbit coupling a gap in r²SCAN+U is usually too narrow, so it needn't be nearer the real one than the gap without.", "r²SCAN+U can choose the wrong magnetic order, or give one to a crystal that really has none."], "caution": "Some of these results are doubtful; see the notes after them.", "structure": {"cell": {"a": 5.716, "c": 14.227}, "sites": [["Ca", "3a", 0, 0, 0], ["Bi", "3a", 0, 0, 0.2208], ["Bi", "3a", 0, 0, 0.7238], ["Mn", "3a", 0, 0, 0.5131], ["O", "9b", 0.0482, 0.77, 0.5992], ["O", "9b", 0.0914, 0.3421, 0.1113]], "relaxed_in": "r²SCAN+U (U = 1.7 eV on Mn)", "starting_structure": "a calculated one from the Alexandria database", "slab": {"atoms": 60, "thickness_A": 24.4, "surface_cell": {"a": 5.72, "b": 5.78, "gamma": 90.0}}}, "values": {"mean_surface_energy_J_per_m2": null, "ionisation_energy_eV": null, "electron_affinity_eV": null}, "ground_state": {"method": "r²SCAN+U", "program": "dft", "energy_above_hull_meV_per_atom": 68, "magnetic_order": "antiferromagnetic"}, "notes_on_the_results": {"notes": ["As cut, the slab has an electric field inside, from a polar cut or from charge that passes between its sides, and it wasn't relaxed. Another termination of this face needn't have one. Such a field tilts a slab's levels, and makes its energy depend on its thickness. So its figures are unreliable, and none is given as a value."], "on_the_method": {"known_error": "None applies, since it gives no value."}}, "run_times": {"this_property": ["The learned potential PET-OMat, first guess at the structure, which DFT may not use (20 atoms): 10 s on 4 vCPUs (Intel Xeon).", "The learned potential PET-OMat, screening and relaxations of candidate slabs, 9 runs: from 8 s (at most 96 atoms) to 12 min (at most 200 atoms, 8 faces) on 16 vCPUs, summing to 28 min.", "r²SCAN+U single point, 33 runs (spin-polarised): from 9 s (20 atoms, 40 k-points) to 16 min (120 atoms, 35 k-points, cell with vacuum) on 16 vCPUs, summing to 2.0 h.", "r²SCAN+U single point, 6 runs (spin-polarised, cell with vacuum): from 16 min (320 atoms, 4 k-points) to 45 min (320 atoms, 15 k-points) on 32 vCPUs (Intel Xeon), summing to 2.8 h.", "r²SCAN+U relaxation in a fixed cell, 4 runs (spin-polarised, cell with vacuum): from 2.2 min (60 atoms, 4 k-points, 7 steps) to 10 min (160 atoms, 6 k-points, 10 steps) on 16 vCPUs (AMD EPYC), summing to 18 min.", "r²SCAN+U relaxation in a fixed cell (160 atoms, 16 k-points, spin-polarised, cell with vacuum, 6 steps): 27 min on 32 vCPUs (Intel Xeon).", "r²SCAN+U single point with band energies (160 atoms, 30 k-points, bands at 14 k-points, spin-polarised, cell with vacuum): 51 min on 32 vCPUs (Intel Xeon).", "r²SCAN+U single point with band energies (20 atoms, 24 k-points, bands at 1 k-point, spin-polarised): 32 s on 4 vCPUs (Intel Xeon).", "r²SCAN+U single point with band energies (100 atoms, 12 k-points, bands at 17 k-points, spin-polarised, cell with vacuum): 5.9 min on 16 vCPUs (AMD EPYC).", "HSE06 single point with band energies (20 atoms, 24 k-points, bands at 2 k-points, spin-polarised): 82 s on 16 vCPUs (AMD EPYC).", "HSE06 single point (100 atoms, 4 k-points, spin-polarised, cell with vacuum): 20 min on 16 vCPUs (Intel Xeon).", "Together these used 182 vCPU-hours.", "These runs were for 10 cuts of its faces together."]}}